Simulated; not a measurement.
{"formula": "MgPd3", "space_group": "Pmmn", "property": "orbital make-up of the electronic states", "method": {"name": "r²SCAN, with Löwdin's projections of the states", "program": "our DFT code", "known_error": "In our tests on 61 crystals, our DFT code and VASP agreed within 0.05 eV on a centre and 1 point on a share nine times in ten, but another choice of orbitals often changes a share by 10 to 60% of itself, and typically moves a centre by 0.1 eV, or by 0.3 for an early metal's d and 0.7 for a metal's p."}, "notes": ["Our DFT code projects the states on free atoms' orbitals, made orthogonal by Löwdin's method, and our own script averages over energy, so counts and shares are approximate.", "A shell's centre is the mean energy of the middle 80% of its filled states, over all its element's atoms, and its marks are the means around their 10% and 90% points. Its count includes its share of the bonds, so a formally empty shell has one too.", "Energies are from the Fermi level, and states are counted down to −12 eV. A shell may have gaps between its marks, so its centre is a mean and needn't be a level. Weight in a distant band can pull a mark far out, and the centre too.", "Densities of states are of both spins, and are converged to about 5%, except beside narrow peaks and in dips. Those at the Fermi level are averaged over about 0.1 eV, so beside a steep edge they take in its tail.", "The rest of the states lies in shells that aren't named, such as most elements' outer s, or in no orbital, as between the atoms. Most metals' empty p shells aren't projected on, so their neighbours' counts and shares take in part of that weight."], "caution": "The crystal's structure or ground state is in some doubt; see the notes after the results.", "structure": {"origin_choice": 2, "cell": {"a": 4.535, "b": 5.65, "c": 4.768}, "sites": [["Mg", "2a", 0.25, 0.25, 0.169], ["Pd", "2b", 0.25, 0.75, 0.1757], ["Pd", "4e", 0.25, 0.0012, 0.6725]], "relaxed_in": "r²SCAN", "starting_structure": "a calculated one from the Open Quantum Materials Database"}, "values": {"filled_shells": {"Pd 4d": {"electrons_per_atom": 9.5, "centre_eV": -2.48, "lower_mark_eV": -4.2, "upper_mark_eV": -0.7}}, "states_at_the_fermi_level_per_eV_per_atom": 0.6, "mean_states_per_eV_per_atom_in_ranges_from_the_fermi_level": {"−1.5 to 0 eV": 1.43, "−0.3 to 0 eV": 1.01, "0 to 0.3 eV": 0.44, "0 to 1.5 eV": 0.31}, "shares_at_the_fermi_level_percent": {"Pd 4d": 78, "the rest": 22}, "states_at_the_fermi_level_per_eV_per_atom_of_its_element": {"Pd 4d": 0.62}}, "ground_state": {"method": "r²SCAN", "program": "our DFT code", "energy_above_hull_meV_per_atom": 14, "magnetic_order": "none"}, "notes_on_the_results": {"notes": ["Within 1.5 eV of the Fermi level the density of states, per eV and atom and averaged over about 0.1 eV, is highest (2.04) at −1.10 eV. Within 1.5 eV of the Fermi level it is lowest (0.26) at +0.90 eV.", "The remaining notes are on the crystal's structure and ground state.", "The crystal lies 14 meV per atom above another structure of this formula, one from the Materials Project in space group I4/mmm."]}, "run_times": {"this_property": ["Our DFT code, r²SCAN single point with density of states (8 atoms, 448 k-points, 2,520-point k-mesh for the density of states): 42 s on 16 vCPUs (Intel Xeon)."]}}